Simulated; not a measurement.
{"formula": "Sr4BiSe2I", "space_group": "P2/m", "property": "band gap", "method": {"name": "HSE06, without phonons or spin–orbit coupling, but for the values that name the coupling", "program": "dft", "known_error": "In our tests on 56 compounds of Tl, Pb or Bi, HSE06 without spin–orbit coupling missed the measured gap by 0.5 eV on average, and was usually too wide."}, "notes": ["The change that spin–orbit coupling makes to the gap is from HSE06 made self-consistent with it.", "The gap with the coupling is the one to compare with measurement.", "In our tests on 16 gaps under 4 eV, HSE06 with the coupling was 0.2 eV narrower than measured on average, and it can be 1 eV narrower in an ionic crystal.", "The remaining notes are on the crystal's structure and ground state.", "The ground state's two gaps alone don't show whether spin–orbit coupling has inverted the bands."], "caution": "Some of these results are doubtful; see the notes after them.", "structure": {"cell": {"a": 7.911, "b": 4.617, "c": 7.998, "beta": 108.87}, "sites": [["Sr", "2m", 0.2277, 0, 0.7235], ["Sr", "2n", 0.2435, 0.5, 0.2642], ["Bi", "1a", 0, 0, 0], ["Se", "1f", 0, 0.5, 0.5], ["Se", "1g", 0.5, 0, 0.5], ["I", "1e", 0.5, 0.5, 0]], "relaxed_in": "r²SCAN+rVV10", "starting_structure": "a calculated one from the Alexandria database"}, "values": {"band_gap_eV": 0.64, "gap_type": "direct", "valence_top_at": "Γ", "conduction_bottom_at": "Γ", "least_direct_gap_eV": 0.64, "band_gap_with_spin_orbit_eV": 0.36, "least_direct_gap_with_spin_orbit_eV": 0.36}, "ground_state": {"method": "r²SCAN+rVV10", "program": "dft", "energy_above_hull_meV_per_atom": 50, "band_gap_eV": 0.33, "band_gap_with_spin_orbit_eV": 0.09, "magnetic_order": "none"}, "notes_on_the_results": {"notes": ["In so narrow a gap the coupling may have inverted the bands, which this calculation doesn't check."]}, "run_times": {"this_property": ["HSE06 single point with band energies, 3 runs (8 atoms): from 9 s (45 k-points, bands at 4 k-points) to 24 s (54 k-points, bands at 3 k-points) on 16 vCPUs, summing to 44 s.", "HSE06+SOC single point (8 atoms, 45 k-points): 2.8 min on 16 vCPUs (Intel Xeon).", "HSE06+SOC single point with band energies, 2 runs (8 atoms, 45 k-points, bands at 7 k-points): 2.0 to 2.6 min each on 32 vCPUs (Intel Xeon).", "Together these used 3.4 vCPU-hours."]}}